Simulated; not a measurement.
{"formula": "CH4CsN3", "space_group": "Pnma", "property": "Seebeck coefficient against doping and temperature", "of": {"carriers": "holes"}, "method": {"name": "Boltzmann equation at a constant relaxation time, on r²SCAN's bands with spin–orbit coupling and without rVV10", "program": "The DFT code and BoltzTraP2 26.3.1", "known_error": "In our only tests with gaps over 1 eV in r²SCAN, on three oxides and TiCoSb, whose gaps reach 2.2 eV, it fell short of all 14 measured coefficients, typically by a third."}, "notes": ["BoltzTraP2 interpolated the bands from 353 k-points that symmetry leaves distinct, and misses further points near the edges by about 1 meV.", "Each mass is that of one parabolic band with as many holes and the same conductivity or Seebeck coefficient.", "The values without an axis are for grains of all orientations side by side.", "While one sign of carrier conducts, the coefficient depends on how the relaxation time changes with energy, and not on its length. The second set of values has scattering in proportion to the density of states, which in doped crystals missed measurements by more, nearly always falling short, and sometimes had the wrong sign.", "The highest power factor is sought among the dopings of 10¹⁷ to 10²¹ per cm³ that give the coefficient the carriers' own sign, and leave the Fermi level within 0.5 eV of the gap.", "Doping only moves the Fermi level in the static crystal's bands, which is crude at 10²¹ per cm³. Phonon drag and polarons are left out, and whether the crystal can be so doped or so heated isn't calculated.", "The remaining notes are on the crystal's structure and ground state.", "The gap in r²SCAN+rVV10 is typically 20 to 30% too narrow, by our tests."], "values": {"net_doping_per_cm3": [1e+18, 1e+19, 1e+20, 1e+21], "seebeck_coefficient_microvolt_per_K": {"300 K": [656, 458, 263, 95], "600 K": [734, 536, 339, 149], "900 K": [772, 573, 375, 179]}, "seebeck_coefficient_with_scattering_by_density_of_states_microvolt_per_K": {"300 K": [609, 411, 216, 51], "600 K": [686, 488, 290, 103], "900 K": [730, 531, 333, 139]}, "seebeck_coefficient_by_axis_microvolt_per_K": {"a": {"300 K": [656, 457, 262, 94], "600 K": [732, 533, 336, 145], "900 K": [767, 568, 370, 173]}, "b": {"300 K": [681, 483, 288, 115], "600 K": [759, 560, 362, 169], "900 K": [792, 593, 395, 197]}, "c": {"300 K": [643, 445, 249, 79], "600 K": [720, 522, 324, 137], "900 K": [762, 564, 366, 172]}}, "conductivity_over_relaxation_time_1e18_per_ohm_m_s": {"300 K": [0.01, 0.1, 1.0, 8.7], "600 K": [0.0081, 0.081, 0.8, 7.0], "900 K": [0.0063, 0.063, 0.62, 5.5]}, "conductivity_over_relaxation_time_by_axis_1e18_per_ohm_m_s": {"a": {"300 K": [0.017, 0.16, 1.6, 14], "600 K": [0.013, 0.13, 1.3, 11], "900 K": [0.0098, 0.097, 0.96, 8.5]}, "b": {"300 K": [0.0054, 0.054, 0.55, 5.7], "600 K": [0.0052, 0.052, 0.52, 5.0], "900 K": [0.0045, 0.045, 0.45, 4.2]}, "c": {"300 K": [0.009, 0.09, 0.87, 6.5], "600 K": [0.0063, 0.063, 0.61, 5.0], "900 K": [0.0046, 0.046, 0.45, 3.9]}}, "fermi_level_below_the_valence_band_top_eV": {"300 K": [-0.14, -0.08, -0.01, 0.08], "600 K": [-0.33, -0.21, -0.09, 0.05], "900 K": [-0.55, -0.37, -0.19, 0.01]}, "conductivity_mass_in_electron_masses": {"300 K": [2.7, 2.7, 2.8, 3.2], "600 K": [3.5, 3.5, 3.5, 4.0], "900 K": [4.5, 4.5, 4.5, 5.1]}, "seebeck_mass_in_electron_masses": {"300 K": [3.5, 3.5, 3.5, 3.4], "600 K": [3.2, 3.2, 3.2, 3.0], "900 K": [2.9, 2.9, 2.9, 2.7]}, "highest_power_factor_over_relaxation_time_1e10_W_per_m_K2_s": {"300 K": 9.2, "600 K": 16, "900 K": 18}, "doping_at_that_power_factor_per_cm3": {"300 K": 4e+20, "600 K": 7e+20, "900 K": 9e+20}, "seebeck_coefficient_at_that_power_factor_microvolt_per_K": {"300 K": 155, "600 K": 179, "900 K": 189}, "gap_of_these_bands_eV": 4.76}, "structure": {"cell": {"a": 7.042, "b": 7.17, "c": 7.748}, "sites": [["Cs", "4c", 0.0167, 0.25, 0.0787], ["C", "4c", 0.1225, 0.25, 0.6307], ["N", "4c", -0.0128, 0.25, 0.5026], ["N", "8d", 0.1805, 0.0813, 0.6834], ["H", "8d", 0.0598, 0.6277, 0.5501], ["H", "8d", 0.2162, 0.5997, 0.2742]], "relaxed_in": "r²SCAN+rVV10", "starting_structure": "a calculated one from the Materials Project"}, "ground_state": {"method": "r²SCAN+rVV10", "program": "dft", "energy_above_hull_meV_per_atom": 0, "magnetic_order": "none"}, "notes_on_the_results": {"notes": ["The bands have a gap of 4.76 eV, against a gap of 4.76 eV without spin–orbit coupling.", "Within 0.3 eV of their top, the valence bands have maxima at Γ (one valley) and at Γ (one valley, 0.26 eV lower)."]}, "run_times": {"this_property": ["r²SCAN single point (36 atoms, 36 k-points): 12 s on 4 vCPUs (AMD EPYC).", "r²SCAN single point (36 atoms, 96 k-points): 9 s on 16 vCPUs (AMD EPYC).", "r²SCAN single point with band energies, 3 runs (36 atoms, 36 k-points): from 6 s (bands at 26 k-points) to 9 s (bands at 35 k-points) on 16 vCPUs (AMD EPYC), summing to 23 s.", "r²SCAN+SOC single point with band energies, 3 runs (36 atoms, 36 k-points): from 28 s (bands at 26 k-points) to 88 s (bands at 128 k-points) on 16 vCPUs (AMD EPYC), summing to 3.3 min.", "BoltzTraP2, band interpolation and Boltzmann transport (36 atoms, 21 bands, 353 irreducible k-points): 5 s on 4 vCPUs (AMD EPYC).", "BoltzTraP2, band interpolation and search for valleys (36 atoms, 21 bands, 353 irreducible k-points): 3 s on 4 vCPUs (AMD EPYC).", "Together these used 62 vCPU-minutes."]}}